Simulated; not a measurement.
{"formula": "Zr5O2", "space_group": "C2/c", "property": "orbital make-up of the electronic states", "method": {"name": "r²SCAN, with Löwdin's projections of the states", "program": "our DFT code", "known_error": "In our tests on 61 crystals, our DFT code and VASP agreed within 0.05 eV on a centre and 1 point on a share nine times in ten, but another choice of orbitals often changes a share by 10 to 60% of itself, and typically moves a centre by 0.1 eV, or by 0.3 for an early metal's d and 0.7 for a metal's p."}, "notes": ["Our DFT code projects the states on free atoms' orbitals, made orthogonal by Löwdin's method, and our own script averages over energy, so counts and shares are approximate.", "A shell's centre is the mean energy of the middle 80% of its filled states, over all its element's atoms, and its marks are the means around their 10% and 90% points. Its count includes its share of the bonds, so a formally empty shell has one too.", "What a shell has below the lowest energy that is counted, as in the 2s bands of N, O and F, is left out, so its count can be short.", "Energies are from the Fermi level, and states are counted down to −12 eV. A shell may have gaps between its marks, so its centre is a mean and needn't be a level. Weight in a distant band can pull a mark far out, and the centre too.", "Densities of states are of both spins, and are converged to about 5%, except beside narrow peaks and in dips. Those at the Fermi level are averaged over about 0.1 eV, so beside a steep edge they take in its tail.", "The rest of the states lies in shells that aren't named, such as most elements' outer s, or in no orbital, as between the atoms. Most metals' empty p shells aren't projected on, so their neighbours' counts and shares take in part of that weight."], "values": {"filled_shells": {"Zr 4d": {"electrons_per_atom": 2.9, "centre_eV": -1.79, "lower_mark_eV": -6.1, "upper_mark_eV": -0.5}, "O 2p": {"electrons_per_atom": 4.8, "centre_eV": -7.02, "lower_mark_eV": -7.7, "upper_mark_eV": -5.9}}, "states_at_the_fermi_level_per_eV_per_atom": 0.34, "mean_states_per_eV_per_atom_in_ranges_from_the_fermi_level": {"−1.5 to 0 eV": 0.8, "−0.3 to 0 eV": 0.39, "0 to 0.3 eV": 0.44, "0 to 1.5 eV": 0.61}, "shares_at_the_fermi_level_percent": {"Zr 4d": 89, "O 2p": 2, "the rest": 9}, "states_at_the_fermi_level_per_eV_per_atom_of_its_element": {"Zr 4d": 0.42, "O 2p": 0.029}}, "structure": {"cell": {"a": 14.263, "b": 5.661, "c": 6.132, "beta": 104.74}, "sites": [["Zr", "4e", 0, 0.0923, 0.25], ["Zr", "8f", 0.1028, 0.4201, 0.9547], ["Zr", "8f", 0.1999, 0.0812, 0.6495], ["O", "8f", 0.151, 0.2462, 0.2995]], "relaxed_in": "r²SCAN", "starting_structure": "a calculated one from the Open Quantum Materials Database"}, "ground_state": {"method": "r²SCAN", "program": "our DFT code", "energy_above_hull_meV_per_atom": 6, "magnetic_order": "none"}, "notes_on_the_results": {"notes": ["Within 1.5 eV of the Fermi level the density of states, per eV and atom and averaged over about 0.1 eV, is highest (1.03) at −1.40 eV. It stays above half of that from −2.43 to −0.28 eV. Within 1.5 eV of the Fermi level it is lowest (0.32) at −0.05 eV."]}, "run_times": {"this_property": ["Our DFT code, r²SCAN single point with density of states (14 atoms, 294 k-points, 1,859-point k-mesh for the density of states): 53 s on 16 vCPUs (AMD EPYC)."]}}